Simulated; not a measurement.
{"series": "Binding of L, with a charge of −1, to give V(III) with 1 × L, at a net charge of +2", "what_changes": "the ligand L", "about": "These values are gathered from the members' own records, and the series may have further members that aren't given here. A pair of members is compared in the methods that have both. The methods disagree on it if two put it in opposite orders, each by more than any stated margin, and it's otherwise too close to tell if one is within that margin. Signs are counted likewise. A percentage is null where the mean size is within the margin. Agreement between methods doesn't show that they're right.", "quantities": [{"quantity": "log₁₀ K of binding, with 12 outer waters", "methods_and_checks": ["Single points in def2-TZVPD and SMD water, with any CCSD(T) in a local approximation (DLPNO) and near its basis limit, on B3LYP-D4's structures and vibrations of the lowest forms that a learned potential proposed, at 25 °C. Any CCSD(T) has ωB97M-V's outer waters. All methods share their arrangements, which scatter by about 6 kJ/mol a solute, so small differences between members may be chance. Against 553 binding constants that were measured, or follow from measured constants, ωB97M-V's values with 12 outer waters were 2.5 powers of ten off on average (50% of their mean size), with a mean error of +1.8. The other methods' average misses were: PBE0-D3(BJ) 3.3, r²SCAN-D4 2.9, CCSD(T) 2.5 (on 131). Between like-charged cases that differ only in the ion or the ligand, the 2741 changes were off by 67% of their measured mean size, and 92% of the 1754 of a power of ten or more had the right sign. Within one oxidation state, the 2708 changes were off by 67% of their measured mean size, and 92% of the 1736 of a power of ten or more had the right sign. The check of ωB97M-V, whose marks were 2 powers of ten, 50% and 85%, was missed."], "members": [{"member": "acetate, as C₂H₃O₂⁻", "note": "[V(H₂O)₆]³⁺ + C₂H₃O₂⁻ ⇌ [V(C₂H₄O₂)(OH)(H₂O)₄]²⁺ + H₂O.", "ωB97M-V": 2.4, "PBE0-D3(BJ)": 3.1, "r²SCAN-D4": 3.7}, {"member": "acetylacetonate, as C₅H₇O₂⁻", "note": "[V(H₂O)₆]³⁺ + C₅H₇O₂⁻ ⇌ [V(C₅H₇O₂)(H₂O)₄]²⁺ + 2 H₂O.", "ωB97M-V": 12.6, "PBE0-D3(BJ)": 14.5, "r²SCAN-D4": 14.6}, {"member": "chloride, as Cl⁻", "note": "[V(H₂O)₆]³⁺ + Cl⁻ ⇌ [VCl(H₂O)₅]²⁺ + H₂O.", "ωB97M-V": -1.9, "PBE0-D3(BJ)": -0.9, "r²SCAN-D4": -1.2}, {"member": "fluoride, as F⁻", "note": "[V(H₂O)₆]³⁺ + F⁻ ⇌ [VF(H₂O)₅]²⁺ + H₂O.", "ωB97M-V": 4.2, "PBE0-D3(BJ)": 3.8, "r²SCAN-D4": 4.1}, {"member": "glycinate, as C₂H₄NO₂⁻", "note": "[V(H₂O)₆]³⁺ + C₂H₄NO₂⁻ ⇌ [V(C₂H₅NO₂)(OH)(H₂O)₄]²⁺ + H₂O.", "ωB97M-V": 8.6, "PBE0-D3(BJ)": 9.2, "r²SCAN-D4": 9.7}, {"member": "nitrate, as NO₃⁻", "note": "[V(H₂O)₆]³⁺ + NO₃⁻ ⇌ [V(NO₃)(H₂O)₅]²⁺ + H₂O.", "ωB97M-V": -5.5, "PBE0-D3(BJ)": -5.7, "r²SCAN-D4": -3.2}, {"member": "phosphate, as H₂PO₄⁻", "note": "[V(H₂O)₆]³⁺ + H₂PO₄⁻ ⇌ [V(H₂PO₄)(H₂O)₅]²⁺ + H₂O.", "ωB97M-V": -0.3, "PBE0-D3(BJ)": 1.2, "r²SCAN-D4": 0.2}, {"member": "silicate, as H₃SiO₄⁻", "note": "[V(H₂O)₆]³⁺ + H₃SiO₄⁻ ⇌ [V(H₃SiO₄)(H₂O)₅]²⁺ + H₂O.", "ωB97M-V": 6.7, "PBE0-D3(BJ)": 5.9, "r²SCAN-D4": 5.6}], "agreement": {"margin": 0.5, "all methods": {"on_each_member's_sign": {"agree": 7, "disagree": 0, "too_close_to_tell": 1}, "on_each_pair's_order": {"agree": 27, "disagree": 0, "too_close_to_tell": 1}}, "PBE0-D3(BJ) against ωB97M-V": {"on_each_member's_sign": {"agree": 7, "disagree": 0, "too_close_to_tell": 1}, "on_each_pair's_order": {"agree": 28, "disagree": 0}, "mean_difference": 0.537, "mean_absolute_difference_as_percent_of_the_mean_size": 16.8, "mean_absolute_difference_in_changes_between_members_as_percent_of_their_mean_size": 15.9}, "r²SCAN-D4 against ωB97M-V": {"on_each_member's_sign": {"agree": 7, "disagree": 0, "too_close_to_tell": 1}, "on_each_pair's_order": {"agree": 27, "disagree": 0, "too_close_to_tell": 1}, "mean_difference": 0.837, "mean_absolute_difference_as_percent_of_the_mean_size": 21.6, "mean_absolute_difference_in_changes_between_members_as_percent_of_their_mean_size": 18.4}}}, {"quantity": "log₁₀ K of binding, with no outer waters", "methods_and_checks": ["Single points in def2-TZVPD and SMD water, with any CCSD(T) in a local approximation (DLPNO) and near its basis limit, on B3LYP-D4's structures and vibrations of the lowest forms that a learned potential proposed, at 25 °C. Each species' form was chosen by ωB97M-V, allowing for outer waters, and so needn't be its lowest without them, or in another method. Against 553 binding constants that were measured, or follow from measured constants, ωB97M-V's values with no outer waters were 9.3 powers of ten off on average (185% of their mean size), with a mean error of +9.3. The other methods' average misses were: PBE0-D3(BJ) 10.0, r²SCAN-D4 10.1, LC-ωPBE-D3(BJ) 10.4, CCSD(T) 9.1 (on 188). Between like-charged cases that differ only in the ion or the ligand, the 2741 changes were off by 121% of their measured mean size, and 93% of the 1754 of a power of ten or more had the right sign. Within one oxidation state, the 2708 changes were off by 120% of their measured mean size, and 93% of the 1736 of a power of ten or more had the right sign. The check of ωB97M-V, whose marks were 2 powers of ten, 50% and 85%, was missed."], "members": [{"member": "acetate, as C₂H₃O₂⁻", "note": "[V(H₂O)₆]³⁺ + C₂H₃O₂⁻ ⇌ [V(C₂H₄O₂)(OH)(H₂O)₄]²⁺ + H₂O.", "ωB97M-V": 14.9, "PBE0-D3(BJ)": 15.9, "r²SCAN-D4": 17.2, "LC-ωPBE-D3(BJ)": 15.0}, {"member": "acetylacetonate, as C₅H₇O₂⁻", "note": "[V(H₂O)₆]³⁺ + C₅H₇O₂⁻ ⇌ [V(C₅H₇O₂)(H₂O)₄]²⁺ + 2 H₂O.", "ωB97M-V": 26.3, "PBE0-D3(BJ)": 27.2, "r²SCAN-D4": 28.1, "LC-ωPBE-D3(BJ)": 27.0}, {"member": "chloride, as Cl⁻", "note": "[V(H₂O)₆]³⁺ + Cl⁻ ⇌ [VCl(H₂O)₅]²⁺ + H₂O.", "ωB97M-V": 11.1, "PBE0-D3(BJ)": 12.1, "r²SCAN-D4": 12.7, "LC-ωPBE-D3(BJ)": 11.7}, {"member": "fluoride, as F⁻", "note": "[V(H₂O)₆]³⁺ + F⁻ ⇌ [VF(H₂O)₅]²⁺ + H₂O.", "ωB97M-V": 26.0, "PBE0-D3(BJ)": 26.1, "r²SCAN-D4": 28.1, "LC-ωPBE-D3(BJ)": 25.3}, {"member": "glycinate, as C₂H₄NO₂⁻", "note": "[V(H₂O)₆]³⁺ + C₂H₄NO₂⁻ ⇌ [V(C₂H₅NO₂)(OH)(H₂O)₄]²⁺ + H₂O.", "ωB97M-V": 22.6, "PBE0-D3(BJ)": 24.1, "r²SCAN-D4": 26.0, "LC-ωPBE-D3(BJ)": 23.5}, {"member": "nitrate, as NO₃⁻", "note": "[V(H₂O)₆]³⁺ + NO₃⁻ ⇌ [V(NO₃)(H₂O)₅]²⁺ + H₂O.", "ωB97M-V": 4.6, "PBE0-D3(BJ)": 4.2, "r²SCAN-D4": 7.5, "LC-ωPBE-D3(BJ)": 3.3}, {"member": "phosphate, as H₂PO₄⁻", "note": "[V(H₂O)₆]³⁺ + H₂PO₄⁻ ⇌ [V(H₂PO₄)(H₂O)₅]²⁺ + H₂O.", "ωB97M-V": 11.3, "PBE0-D3(BJ)": 12.1, "r²SCAN-D4": 12.2, "LC-ωPBE-D3(BJ)": 11.5}, {"member": "silicate, as H₃SiO₄⁻", "note": "[V(H₂O)₆]³⁺ + H₃SiO₄⁻ ⇌ [V(H₃SiO₄)(H₂O)₅]²⁺ + H₂O.", "ωB97M-V": 20.9, "PBE0-D3(BJ)": 22.0, "r²SCAN-D4": 22.6, "LC-ωPBE-D3(BJ)": 21.4}], "agreement": {"margin": 0.5, "all methods": {"on_each_member's_sign": {"agree": 8, "disagree": 0}, "on_each_pair's_order": {"agree": 26, "disagree": 0, "too_close_to_tell": 2}}, "PBE0-D3(BJ) against ωB97M-V": {"on_each_member's_sign": {"agree": 8, "disagree": 0}, "on_each_pair's_order": {"agree": 26, "disagree": 0, "too_close_to_tell": 2}, "mean_difference": 0.75, "mean_absolute_difference_as_percent_of_the_mean_size": 4.9, "mean_absolute_difference_in_changes_between_members_as_percent_of_their_mean_size": 7.1}, "r²SCAN-D4 against ωB97M-V": {"on_each_member's_sign": {"agree": 8, "disagree": 0}, "on_each_pair's_order": {"agree": 26, "disagree": 0, "too_close_to_tell": 2}, "mean_difference": 2.09, "mean_absolute_difference_as_percent_of_the_mean_size": 12.1, "mean_absolute_difference_in_changes_between_members_as_percent_of_their_mean_size": 9.8}, "LC-ωPBE-D3(BJ) against ωB97M-V": {"on_each_member's_sign": {"agree": 8, "disagree": 0}, "on_each_pair's_order": {"agree": 26, "disagree": 0, "too_close_to_tell": 2}, "mean_difference": 0.125, "mean_absolute_difference_as_percent_of_the_mean_size": 3.6, "mean_absolute_difference_in_changes_between_members_as_percent_of_their_mean_size": 9.1}}}, {"quantity": "the product's shortest bond from the centre to that ligand, in Å", "methods_and_checks": ["B3LYP-D4 in C-PCM water, with no outer waters. Each species' form was chosen by ωB97M-V, allowing for outer waters, and so needn't be its lowest without them, or in another method."], "members": [{"member": "acetate, as C₂H₃O₂⁻", "note": "In [V(C₂H₄O₂)(OH)(H₂O)₄]²⁺.", "B3LYP-D4": 2.038}, {"member": "acetylacetonate, as C₅H₇O₂⁻", "note": "In [V(C₅H₇O₂)(H₂O)₄]²⁺.", "B3LYP-D4": 1.926}, {"member": "chloride, as Cl⁻", "note": "In [VCl(H₂O)₅]²⁺.", "B3LYP-D4": 2.29}, {"member": "fluoride, as F⁻", "note": "In [VF(H₂O)₅]²⁺.", "B3LYP-D4": 1.816}, {"member": "glycinate, as C₂H₄NO₂⁻", "note": "In [V(C₂H₅NO₂)(OH)(H₂O)₄]²⁺.", "B3LYP-D4": 1.991}, {"member": "nitrate, as NO₃⁻", "note": "In [V(NO₃)(H₂O)₅]²⁺.", "B3LYP-D4": 2.127}, {"member": "phosphate, as H₂PO₄⁻", "note": "In [V(H₂PO₄)(H₂O)₅]²⁺.", "B3LYP-D4": 1.928}, {"member": "silicate, as H₃SiO₄⁻", "note": "In [V(H₃SiO₄)(H₂O)₅]²⁺.", "B3LYP-D4": 1.861}]}]}